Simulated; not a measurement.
{"formula": "TiCoSb", "space_group": "F-43m", "property": "sound speeds, the Debye temperature, and rough estimates of the thermal conductivity", "method": {"name": "Christoffel's equation for sound, starting from the crystal as relaxed in BEEF-vdW", "program": "VASP 6.6.1", "run_in": "BEEF-vdW", "by_quantity": ["Debye temperature, longitudinal speed of sound, transverse speed of sound: BEEF-vdW, from the elastic constants"], "in_general": "The elastic constants, from strained cells in the ground state's own method, give the speeds and the Debye temperature. Cahill's model gives the conductivity of a glass, and Slack's formula a rough one for the crystal, with no scattering calculated and the anharmonicity guessed from Poisson's ratio. In our test on 51 measured crystals, with r²SCAN's elastic constants, Slack's was typically off by a factor of 2.6, either way. The ground state's own program gives the stresses. Our own scripts fit the elastic constants to them, and apply the published formulas."}, "values": {"longitudinal_sound_speed_of_a_polycrystal_in_km/s": 5.66, "shear_sound_speed_of_a_polycrystal_in_km/s": 3.17, "Debye_mean_of_the_sound_speeds_in_km/s": 3.53, "highest_sound_speed_in_any_direction_in_km/s": 5.84, "lowest_sound_speed_in_any_direction_in_km/s": 3.02, "acoustic_impedance_of_a_polycrystal_in_MRayl": 41.7, "Debye_temperature_from_the_elastic_constants_in_K": 407, "least_lattice_thermal_conductivity_at_300_K_by_Cahill's_model_in_W/(m_K)": 0.89, "lattice_thermal_conductivity_at_300_K_by_Slack's_formula_in_W/(m_K)": 25.9}, "structure": {"cell": {"a": 5.907}, "sites": [["Ti", "4a", 0, 0, 0], ["Co", "4c", 0.25, 0.25, 0.25], ["Sb", "4b", 0.5, 0.5, 0.5]], "relaxed_in": "BEEF-vdW", "starting_structure": "a calculated one from the Materials Project"}, "notes_on_the_results": {"notes": ["Sound, from the elastic constants by VASP's BEEF-vdW: in a polycrystal 5.66 km/s lengthwise and 3.17 in shear, from a bulk modulus of 137 GPa, a shear modulus of 74.1 GPa and a density of 7.37 g/cm³. Its acoustic impedance is 41.7 MRayl.", "The three waves' speeds in km/s are 5.84, 3.02 and 3.02 along a. Over all directions they range from 3.02 to 5.84.", "Debye temperature: 407 K, from a mean speed of 3.53 km/s, which is over the single crystal's directions and weights the slowest waves most.", "Cahill's model gives 0.89 W/(m K) at 300 K for the conductivity that its lattice would have as a glass, which is roughly the least that it could have.", "Slack's formula gives 26 W/(m K) at 300 K, for 3 atoms in the primitive cell and a Grüneisen parameter of 1.61, which is only guessed from Poisson's ratio, 0.27. No scattering of phonons was calculated."]}, "run_times": {"this_calculation": ["The learned potential PET-OMat, finite-difference Hessian to precondition DFT's relaxation, 2 runs (3 atoms): 8 to 9 s each on 4 vCPUs (AMD EPYC).", "VASP, BEEF-vdW relaxation in a fixed cell for the elastic constants, 2 runs (3 atoms, 7×7×7 k-mesh, 3 steps): 70 to 98 s each on 16 vCPUs.", "Together these used 46 vCPU-minutes."]}}